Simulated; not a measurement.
{"formula": "Sr4Ta2O9", "space_group": "P6_3/m", "property": "point defect", "of": {"defect": "interstitial Sr"}, "method": {"name": "HSE06 supercell at one k-point, with the atoms held where r²SCAN left them after a search in PBEsol, and corrected for its size", "program": "VASP 6.6.1, with our DFT code for the band gap and the permittivities, and pydefect 0.10.1 for the correction"}, "notes": ["Charges from +2 to 0 were calculated, in a supercell of 90 atoms whose images lie 10.2 Å apart. There, at one mean-value k-point, away from Γ, VASP relaxed seven defect structures with PBEsol, and then, with r²SCAN, the best at each charge that the defect held. A relaxation stops, often at its first step in the second functional, once it is predicted to gain under 4 meV more in the first or 8 meV in the second, and that gain is counted. One that runs out of steps may have up to 50 meV left. The size correction (after Kumagai and Oba) uses a static permittivity of 15 to 24 by axis.", "Only its likeliest places were calculated, so a lower one may have been missed. Only the nearest neighbours are listed, so longer bonds may be left out.", "The remaining notes are on the crystal's structure and ground state.", "In a wide-gap oxide of Ti, V, Nb, Ta, Mo or W, the gap in r²SCAN is typically 0 to 15% below the measured edge of absorption, by our tests."], "caution": "Some of these results are doubtful; see the notes after them.", "values": {"host_band_gap_eV": 5.89, "stable_charges": [2, 1, 0], "further_charges_may_be_stable": true, "transition_levels": [{"charges": "+2/+1", "above_valence_band_eV": 4.35, "below_conduction_band_eV": 1.54}, {"charges": "+1/0", "above_valence_band_eV": 4.49, "below_conduction_band_eV": 1.4}]}, "structure": {"cell": {"a": 5.885, "c": 15.69}, "sites": [["Sr", "2a", 0, 0, 0.25], ["Sr", "2b", 0, 0, 0], ["Sr", "4f", "1/3", "2/3", 0.1375], ["Ta", "4f", "1/3", "2/3", 0.6548], ["O", "6h", 0.4495, 0.04, 0.25], ["O", "12i", 0.0823, 0.3506, 0.6029]], "relaxed_in": "r²SCAN", "starting_structure": "a calculated one from the Alexandria database"}, "ground_state": {"method": "r²SCAN", "program": "our DFT code", "energy_above_hull_meV_per_atom": 7, "magnetic_order": "none"}, "notes_on_the_results": {"notes": ["VASP then ran HSE06 on four of the defect's structures and on the perfect cell, with the atoms held. Those are the states that were stable in r²SCAN or might become so, and the hybrid hasn't tested any other charge. The valence-band top is the perfect cell's highest level, moved by r²SCAN's step from its k-point to the true top, and the gap of 5.9 eV is HSE06's by our DFT code. These values leave out spin–orbit coupling, which narrows the ground state's gap by 0.03 eV.", "As the Fermi level rises through the gap, the defect's charge goes from +2 to +1, then 0. (+2/+1) lies 4.35 eV above the valence-band top and 1.54 eV below the conduction-band bottom. (+1/0) lies 4.49 eV above the valence-band top and 1.40 eV below the conduction-band bottom. No negative state was found to be stable in the gap.", "Counting from the valence-band top, the study from r²SCAN's energies, in the same gap, has (+2/+1) at 3.81 eV; (+1/0) unsettled at 4.96 eV. That study's energy at a charge of +1 isn't plain r²SCAN's, whose self-interaction tends to spread a carrier. The trapped electron's energy is taken from its orbital, as calculated in the same structure without that carrier.", "At a charge of +2, it has 6 O at 2.47 to 2.55 Å, 1 Sr at 2.91 Å and 1 Ta at 3.00 Å, and 2 Sr atoms have moved 1.0 to 1.2 Å away from it. At a charge of +1, with one unpaired electron and 79% of the atoms' spin on two Ta, it has 6 O at 2.50 to 2.54 Å, 1 Sr at 2.94 Å and 1 Ta at 2.95 Å, and one Sr atom has moved 1.3 Å away from it. At a charge of 0, it has 6 O at 2.47 to 2.59 Å, 1 Ta at 2.90 Å and 1 Sr at 2.99 Å, and one Sr atom has moved 1.5 Å away from it.", "With self-interaction taken out, the study in r²SCAN traps an electron 2.08 eV from the conduction-band bottom, at a charge of +1. Methods can differ by half an eV or more on such a carrier, even on one structure.", "No run was made at a negative charge, since the search stops where PBEsol shows no level of the defect's own for more electrons, so such a state isn't ruled out.", "The charge +1 is stable by only 0.07 eV, which is within this method's error, so it may not be stable at all. In such a compound of Ta, HSE06's gap may be too wide as well as too narrow, and the levels' depths err with it.", "The remaining notes are on the crystal's structure and ground state.", "The crystal lies 7 meV per atom above another structure of this formula, one from Alexandria in space group P2_1/c."], "on_the_method": {"known_error": "This sort of defect wasn't checked systematically, but donors' levels deeper than 0.1 eV were 0.3 eV from measured ones on average, and anion vacancies' 0.5 eV."}}, "run_times": {"this_property": ["Our DFT code, HSE06 single point with band energies (30 atoms, 32 k-points, bands at 2 k-points): 2.7 min on 16 vCPUs (AMD EPYC).", "Our DFT code, r²SCAN single point with band energies (30 atoms, 50 k-points, bands at 4 k-points): 17 s on 4 vCPUs (AMD EPYC).", "Our DFT code, r²SCAN DFPT Γ-point phonons, permittivity and Born charges with their ground state (30 atoms, 32 k-points, further k-points of its own for the field's response): 62 s on 16 vCPUs (AMD EPYC).", "pydefect, finite-size charge corrections, 14 runs: 2 to 6 s each on 4 vCPUs, summing to 39 s.", "Its runs, timed or not, include those on the perfect crystal, and the semilocal search for the defect's structures."]}}